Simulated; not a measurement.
{"formula": "BiSbTe3", "space_group": "P2/m", "property": "point defect", "of": {"defect": "Te on Sb's site"}, "method": {"name": "r²SCAN+rVV10 supercell at one k-point, searched from several starting structures in PBEsol, corrected for its size, and set against HSE06's band edges, with the energies of the states that are stable or nearly so from a larger supercell of 100 atoms", "program": "VASP 6.6.1, with our DFT code for the band edges and the permittivity, and pydefect 0.10.1 for the correction", "known_error": "This sort of defect wasn't checked systematically, but donors' levels deeper than 0.1 eV were 0.4 eV from measured ones on average, and anion vacancies' 0.6 eV; formation energies were 0.5 eV off for Schottky and Frenkel pairs, nearly all in halides, and a like calculation of neutral oxygen vacancies was 0.8 eV off; those tests had no larger supercell."}, "notes": ["Only the nearest neighbours are listed, so longer bonds may be left out.", "The remaining notes are on the crystal's structure and ground state.", "The ground state's two gaps alone don't show whether spin–orbit coupling has inverted the bands.", "Without spin–orbit coupling, the gap in r²SCAN+rVV10 of a compound of Pb, Bi or Po can be far wider than the real one, as it is in PbTe and Bi₂Te₃.", "With spin–orbit coupling a gap in r²SCAN+rVV10 is usually too narrow, unless the bands are inverted, so it needn't be nearer the real one than the gap without."], "caution": "Some of these results are doubtful; see the notes after them.", "structure": {"cell": {"a": 7.521, "b": 4.338, "c": 10.715, "beta": 103.49}, "sites": [["Bi", "2m", 0.3964, 0, 0.1946], ["Sb", "2n", 0.1015, 0.5, 0.8087], ["Te", "1a", 0, 0, 0], ["Te", "1e", 0.5, 0.5, 0], ["Te", "2m", 0.207, 0, 0.6467], ["Te", "2n", 0.2762, 0.5, 0.3593]], "relaxed_in": "r²SCAN+rVV10", "starting_structure": "an ordered model of a disordered alloy, made by putting other elements into a structure from the Materials Project or the Crystallography Open Database and relaxing it with the learned potential PET-OMat"}, "values": {"host_band_gap_eV": 0.63, "stable_charges": [1, -1], "further_charges_may_be_stable": true, "transition_levels": [{"charges": "+1/-1", "above_valence_band_eV": 0.4, "below_conduction_band_eV": 0.23}], "formation_energy_with_fermi_level_at_valence_band_top_eV": {"+1": 0.28, "0": 0.72, "-1": 1.08}, "formation_energy_with_fermi_level_in_mid_gap_eV": 0.59, "growth_for_these_energies": {"favours_the_defect": "most", "chemical_potentials_from_elements_at_0_K_eV": {"Te": 0.0, "Sb": -0.33}, "in_equilibrium_with": ["elemental Te", "solid Bi₂Te₃ from the Materials Project"]}, "opposite_growth": {"chemical_potentials_from_elements_at_0_K_eV": {"Te": -0.22, "Sb": 0.0}, "in_equilibrium_with": ["elemental Sb", "solid Bi₂Te₃ from the Materials Project"], "adds_to_formation_energy_eV": 0.56}}, "ground_state": {"method": "r²SCAN+rVV10", "program": "our DFT code", "energy_above_hull_meV_per_atom": 0, "magnetic_order": "none"}, "notes_on_the_results": {"notes": ["Charges from +1 to −1 were calculated, in a supercell of 50 atoms whose images lie 11.5 Å apart. There, at one mean-value k-point, away from Γ, VASP relaxed 18 defect structures with PBEsol, and then, with r²SCAN+rVV10, the best at each charge that the defect held. A relaxation stops, often at its first step in the second functional, once it is predicted to gain under 4 meV more in the first or 8 meV in the second, and that gain is counted. One that runs out of steps may have up to 50 meV left. The size correction (after Kumagai and Oba) uses a static permittivity of 23 to 154 by axis, from our DFT code's perturbation theory with r²SCAN. That functional gives this crystal a direct gap of only 0.49 eV, so the permittivity is a rough one, from a coarse k-mesh that avoids the points of high symmetry.", "Aligned by the mean electrostatic potential, HSE06's valence-band top lies 0.14 eV below r²SCAN+rVV10's, and its conduction-band bottom 0.04 eV above r²SCAN+rVV10's, whose gap is 0.46 eV with the supercell's settings. These values leave out spin–orbit coupling, which narrows the ground state's gap by 0.37 eV. Unless it is said below, a deep level stays put while those edges move, so its depth changes by that edge's shift.", "With r²SCAN+rVV10, VASP also relaxed the states that are stable or nearly so in a larger supercell, of 100 atoms whose images lie 15.1 Å apart, and corrected them likewise. That changed their energies by +0.02 eV at +1, +0.06 eV at 0 and +0.12 eV at −1. The results include those changes, while the structures, the relaxation that follows a capture and any other state's energy are the first cell's. Counting from the valence-band top, the first cell alone gave (+1/−1) at 0.35 eV.", "The level (+1/−1) takes more than one electron at once, but there the charge 0 lies 0.04 eV higher, so near that a negative U isn't shown.", "At a charge of +1, it has 6 Te at 2.98 to 3.18 Å, where Sb had 6 Te at 2.99 to 3.21 Å. At a charge of −1, it has 3 Te at 2.87 to 3.02 Å, where Sb had 6 Te at 2.99 to 3.21 Å, and lies 1.4 Å off the site.", "At a charge of −1 the defect can capture a hole from the valence-band top, which frees 0.36 eV. Its luminescence isn't settled, since with the atoms held the charge of 0 didn't stay on the defect, so these numbers are only for information. The atoms then move, by 17.9 amu^½ Å in mass-weighted distance, and give 0.35 eV to phonons, so the emission peaks at 0.01 eV. Of that relaxation, 0.02 eV is the correction for the cell's size, mostly for the ions' polarisation beyond it. The motion and its forces are only those within the cell. By the forces that set off that motion, the phonons' mean energy is 2 meV, and so the Huang–Rhys factor is 147. That makes the band 0.07 eV wide at half its height in the cold, and 0.32 eV at 300 K. The two states' parabolas cross 0.00 eV up, which is the classical barrier to capture without light. Any error in HSE06's gap passes into these energies. This capture is at the level (0/−1), 0.36 eV above the valence-band top and 0.27 eV below the conduction-band bottom. That isn't among the levels above, since the state at a charge of 0 misses being stable by 0.04 eV where it comes nearest. In that state, with one unpaired electron and 55% of the atoms' spin on two Te, it has 6 Te at 2.91 to 3.32 Å, where Sb had 6 Te at 2.99 to 3.21 Å."]}, "run_times": {"this_property": ["Our DFT code, r²SCAN single point, 2 runs (10 atoms): 9 s (30 k-points) and 19 s (120 k-points) on 4 vCPUs (AMD EPYC).", "Our DFT code, r²SCAN single point with band energies (10 atoms, 72 k-points, bands at 124 k-points): 15 s on 16 vCPUs (AMD EPYC).", "Our DFT code, r²SCAN single point with band energies, 3 runs (10 atoms): from 14 s (70 k-points, bands at 4 k-points) to 20 s (72 k-points, bands at 33 k-points) on 4 vCPUs (AMD EPYC), summing to 49 s.", "Our DFT code, HSE06 single point with band energies (10 atoms, 50 k-points, bands at 7 k-points): 4.8 min on 16 vCPUs (AMD EPYC).", "Our DFT code, r²SCAN DFPT permittivity and Born charges with their ground state (10 atoms, 30 k-points): 2.0 min on 16 vCPUs (AMD EPYC).", "Our DFT code, r²SCAN DFPT Γ-point phonons with their ground state (10 atoms, 30 k-points): 6.3 min on 16 vCPUs (AMD EPYC).", "pydefect, finite-size charge corrections, 19 runs: 2 to 4 s each on 4 vCPUs, summing to 59 s.", "Its runs, timed or not, include those on the perfect crystal, and any on an element, but not those behind its hull of competing phases."]}}